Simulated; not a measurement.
{"formula": "Sc6PN2S3", "space_group": "C2/m", "property": "relaxed structure and formation energy", "method": {"name": "r²SCAN", "program": "dft", "known_error": "On compounds other than oxides and halides in our tests, it missed measured formation enthalpies by 0.06 eV per atom and volumes by 1.6% on average. Its competing phases and elements may have used any of our builds. Put on one zero, their energies agreed within 0.13 meV per atom in nine of ten, but about one magnetic run in fifty ended in another state."}, "notes": ["A learned potential took the relaxation's first steps, and DFT finished it. No distortion of lower symmetry was looked for, except any that an order of spins or orbitals brings, so the crystal may be unstable against one.", "The hull is built from a list of measured and predicted phases of these elements, in the same method. Most of those were relaxed by a learned potential and then loosely by DFT, which in a few left the potential's cell as it was.", "In our tests the cohesive energies of 22 transition metals missed by 0.4 eV per atom on average, and a compound carries its elements' errors in proportion.", "The states at the Fermi level are averaged over about 0.1 eV.", "A label such as Sc1 counts that element's sites, in the structure's order.", "Our list of phases has no other structure of this formula, so none was compared."], "structure": {"cell": {"a": 15.539, "b": 3.493, "c": 7.179, "beta": 104.7}, "sites": [["Sc", "4i", 0.1704, 0, 0.1244], ["Sc", "4i", 0.1798, 0, 0.5614], ["Sc", "4i", 0.4804, 0, 0.7406], ["P", "2a", 0, 0, 0], ["N", "4i", 0.3288, 0, 0.6603], ["S", "2c", 0, 0, 0.5], ["S", "4i", 0.3367, 0, 0.1693]], "relaxed_in": "r²SCAN", "before_relaxation": {"source": "a calculated one from the Alexandria database", "space_group": "C2/m", "cell": {"a": 15.597, "b": 3.499, "c": 7.199, "beta": 104.75}, "sites": [["Sc", "4i", 0.1709, 0, 0.1248], ["Sc", "4i", 0.18, 0, 0.5619], ["Sc", "4i", 0.4799, 0, 0.7401], ["P", "2a", 0, 0, 0], ["N", "4i", 0.3291, 0, 0.6606], ["S", "2c", 0, 0, 0.5], ["S", "4i", 0.3372, 0, 0.1691]]}}, "values": {"formation_energy_eV_per_atom": -2.005, "energy_above_hull_meV_per_atom": 88, "cohesive_energy_eV_per_atom": 5.84, "band_gap_eV": 0.0, "states_at_fermi_level_per_eV_per_atom": 0.28, "unenhanced_sommerfeld_coefficient_mJ_per_K2_per_mol_of_atoms": 0.67, "density_g_per_cm3": 3.74, "volume_Å3_per_atom": 15.7, "magnetic_order": "none", "dimensions_of_bonding": 3, "is_polar": false, "nearest_neighbours_Å": {"Sc–N": 2.24, "Sc–P": 2.51, "Sc–S": 2.52}, "neighbours": {"Sc1": "2 N at 2.33 Å, 3 S (1 at 2.52 and 2 at 2.72 Å), 1 P at 2.57 Å and 7 Sc at 3.10 to 3.49 Å [ScN₂S₃P octahedron, angles 80 to 97°]", "Sc2": "3 N (1 at 2.24 and 2 at 2.34 Å), 3 S (2 at 2.67 and 1 at 2.72 Å) and 9 Sc at 3.09 to 3.49 Å [ScN₃S₃ octahedron, angles 80 to 96°]", "Sc3": "1 N at 2.28 Å, 2 P at 2.51 Å, 3 S (2 at 2.53 and 1 at 2.75 Å) and 8 Sc at 3.26 to 3.66 Å [ScNP₂S₃ octahedron, angles 82 to 97°]", "P": "6 Sc (4 at 2.51 and 2 at 2.57 Å)", "N": "6 Sc at 2.24 to 2.34 Å", "S1": "6 Sc (4 at 2.53 and 2 at 2.72 Å)", "S2": "6 Sc at 2.52 to 2.75 Å"}, "lowest_mixture_of_other_formulas": [{"formula": "Sc3PS2", "space_group": "Immm", "share_of_atoms": 0.5, "formation_energy_eV_per_atom": -2.025, "structure_is_from": "Alexandria"}, {"formula": "ScN", "space_group": "Fm-3m", "share_of_atoms": 0.333, "formation_energy_eV_per_atom": -2.18, "structure_is_from": "the Materials Project"}, {"formula": "ScS", "space_group": "P6_3/mmc", "share_of_atoms": 0.167, "formation_energy_eV_per_atom": -2.123, "structure_is_by_analogy": true}], "energy_above_that_mixture_meV_per_atom": 88}, "notes_on_the_results": {"notes": ["Through its 1 P, 2 N and 3 S, Sc1 shares edges with 12 Sc, and corners with 6 Sc (Sc–N/P/S–Sc 172 to 180°). Through its 3 N and 3 S, Sc2 shares edges with 12 Sc, and corners with 6 Sc (Sc–N/S–Sc 172 to 180°). Through its 2 P, 1 N and 3 S, Sc3 shares edges with 12 Sc, and corners with 6 Sc (Sc–N/P/S–Sc 174 to 180°).", "The formation energy is relative to hcp Sc (ferromagnetic in r²SCAN, unlike the real metal; the moments lower that metal by about 40 meV per Sc atom), black P (measured enthalpies usually start from red P or else from white P, which lies higher), N₂ molecules and orthorhombic S₈.", "No lower state came from starting with parallel spins."]}, "run_times": {"relaxation_and_ground_state": ["The learned potential PET-MAD, first guess at the structure, which DFT may not use (12 atoms): 13 s on 4 vCPUs (AMD EPYC).", "r²SCAN single point, 2 runs (12 atoms): 12 s (200 k-points, light settings) and 14 s (60 k-points, spin-polarised) on 4 vCPUs (AMD EPYC).", "r²SCAN single point, 3 runs (12 atoms): from 7 s (200 k-points, spin-polarised, light settings) to 11 s (525 k-points) on 16 vCPUs (AMD EPYC), summing to 27 s.", "r²SCAN relaxation (12 atoms, 240 k-points, 6 steps): 13 s on 16 vCPUs (AMD EPYC).", "r²SCAN single point with band energies (12 atoms, 288 k-points, bands at 386 k-points): 14 s on 16 vCPUs (Intel Xeon).", "Together these used 17 vCPU-minutes."]}}